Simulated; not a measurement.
{"series": "Responses to fields and strains: Hf0.5Zr0.5O2 with 2n Y on cation sites, n Ti on cation sites and n anion vacancies, in a cell of 32 formula units, stress-free", "what_changes": "the number n", "about": "These values are gathered from the members' own records, and the series may have further members that aren't given here. A pair of members is compared in the methods that have both. The methods disagree on it if two put it in opposite orders, each by more than any stated margin, and it's otherwise too close to tell if one is within that margin. Signs are counted likewise. A percentage is null where the mean size is within the margin. Agreement between methods doesn't show that they're right.", "quantities": [{"quantity": "the polar phase's mean static permittivity", "methods_and_checks": ["DFT, for one domain at 0 K, from structures that the learned potential PET-MAD proposed. Each functional has its own relaxations. Against measurements, the static permittivity of stress-free cells in r²SCAN+rVV10 had errors of −31 to +145% (8 values) in HfO2 and its alloys and −11 to +27% (6 values) in ZrO2 and its alloys."], "members": [{"member": "n = 0 (Hf16Zr16O64)", "r²SCAN+rVV10": 22.9, "r²SCAN": 23.6, "PBEsol": 24.2, "LDA": 22.7, "HSE06": 22.7}, {"member": "n = 1 (Zr15Hf14Y2TiO63)", "r²SCAN+rVV10": 24.3, "r²SCAN": 25.3, "PBEsol": 25.6, "LDA": 24.0, "HSE06": 24.7}, {"member": "n = 2 (Hf13Zr13Y4Ti2O62)", "note": "In PBEsol, LDA and HSE06 the polar cell lies 25% of the way from the pure phase to the antipolar phase, so its piezoelectric constants can be far from an undistorted one's.", "r²SCAN+rVV10": 24.7, "r²SCAN": 25.3, "PBEsol": 26.2, "LDA": 25.1, "HSE06": 24.5}], "agreement": {"margin": 0.2, "all methods": {"on_each_member's_sign": {"agree": 3, "disagree": 0}, "on_each_pair's_order": {"agree": 2, "disagree": 0, "too_close_to_tell": 1}}, "r²SCAN against r²SCAN+rVV10": {"on_each_member's_sign": {"agree": 3, "disagree": 0}, "on_each_pair's_order": {"agree": 2, "disagree": 0, "too_close_to_tell": 1}, "mean_difference": 0.767, "mean_absolute_difference_as_percent_of_the_mean_size": 3.2, "mean_absolute_difference_in_changes_between_members_as_percent_of_their_mean_size": 22.2}, "PBEsol against r²SCAN+rVV10": {"on_each_member's_sign": {"agree": 3, "disagree": 0}, "on_each_pair's_order": {"agree": 3, "disagree": 0}, "mean_difference": 1.37, "mean_absolute_difference_as_percent_of_the_mean_size": 5.7, "mean_absolute_difference_in_changes_between_members_as_percent_of_their_mean_size": 11.1}, "LDA against r²SCAN+rVV10": {"on_each_member's_sign": {"agree": 3, "disagree": 0}, "on_each_pair's_order": {"agree": 3, "disagree": 0}, "mean_difference": -0.0333, "mean_absolute_difference_as_percent_of_the_mean_size": 1.3, "mean_absolute_difference_in_changes_between_members_as_percent_of_their_mean_size": 38.9}, "HSE06 against r²SCAN+rVV10": {"on_each_member's_sign": {"agree": 3, "disagree": 0}, "on_each_pair's_order": {"agree": 2, "disagree": 0, "too_close_to_tell": 1}, "mean_difference": 0.0, "mean_absolute_difference_as_percent_of_the_mean_size": 1.1, "mean_absolute_difference_in_changes_between_members_as_percent_of_their_mean_size": 33.3}}}, {"quantity": "the polar phase's e33, in C/m²", "methods_and_checks": ["DFT, for one domain at 0 K, from structures that the learned potential PET-MAD proposed. Each functional has its own relaxations. Signs are for an axis along the polarisation, as counted from the fluorite structure. This quantity wasn't checked against measurements in HfO2 or ZrO2."], "members": [{"member": "n = 0 (Hf16Zr16O64)", "r²SCAN+rVV10": -1.52, "r²SCAN": -1.37, "PBEsol": -1.44, "LDA": -1.61, "HSE06": -1.35}, {"member": "n = 1 (Zr15Hf14Y2TiO63)", "r²SCAN+rVV10": -1.25, "r²SCAN": -1.25, "PBEsol": -1.2, "LDA": -1.32, "HSE06": -1.56}, {"member": "n = 2 (Hf13Zr13Y4Ti2O62)", "note": "In PBEsol, LDA and HSE06 the polar cell lies 25% of the way from the pure phase to the antipolar phase, so its piezoelectric constants can be far from an undistorted one's.", "r²SCAN": -0.58, "PBEsol": -0.62, "LDA": -0.75, "HSE06": -0.53}]}, {"quantity": "the polar phase's d33 with its plane clamped, in pm/V", "methods_and_checks": ["DFT, for one domain at 0 K, from structures that the learned potential PET-MAD proposed. Each functional has its own relaxations. Signs are for an axis along the polarisation, as counted from the fluorite structure. This quantity wasn't checked against measurements in HfO2 or ZrO2."], "members": [{"member": "n = 0 (Hf16Zr16O64)", "r²SCAN+rVV10": -3.88, "r²SCAN": -3.48, "PBEsol": -3.82, "LDA": -4.16, "HSE06": -3.32}, {"member": "n = 1 (Zr15Hf14Y2TiO63)", "r²SCAN+rVV10": -3.24, "r²SCAN": -3.26, "PBEsol": -3.22, "LDA": -3.41, "HSE06": -4.23}, {"member": "n = 2 (Hf13Zr13Y4Ti2O62)", "note": "In PBEsol, LDA and HSE06 the polar cell lies 25% of the way from the pure phase to the antipolar phase, so its piezoelectric constants can be far from an undistorted one's.", "r²SCAN": -1.5, "PBEsol": -1.68, "LDA": -1.91, "HSE06": -1.33}]}, {"quantity": "the tetragonal phase's mean static permittivity", "methods_and_checks": ["DFT, for one domain at 0 K, from structures that the learned potential PET-MAD proposed. Each functional has its own relaxations. Against measurements, the static permittivity of stress-free cells in r²SCAN+rVV10 had errors of −31 to +145% (8 values) in HfO2 and its alloys and −11 to +27% (6 values) in ZrO2 and its alloys."], "members": [{"member": "n = 0 (Hf16Zr16O64)", "r²SCAN+rVV10": 60.2, "r²SCAN": 77.3, "PBEsol": 63.4, "LDA": 46.2, "HSE06": 62.9}, {"member": "n = 1 (Zr15Hf14Y2TiO63)", "r²SCAN+rVV10": 38.9, "r²SCAN": 44.6, "PBEsol": 41.1, "LDA": 35.1, "HSE06": 39.9}, {"member": "n = 2 (Hf13Zr13Y4Ti2O62)", "note": "In r²SCAN+rVV10, r²SCAN, PBEsol and HSE06 the tetragonal cell has distorted with the cell's own period, and only 62 to 67% of the Hf and Zr that could have eight bonds keep them. That can halve its permittivity.", "r²SCAN+rVV10": 34.1, "r²SCAN": 32.7, "PBEsol": 34.0, "LDA": 41.3, "HSE06": 30.9}], "agreement": {"margin": 0.5, "all methods": {"on_each_member's_sign": {"agree": 3, "disagree": 0}, "on_each_pair's_order": {"agree": 2, "disagree": 1}}, "r²SCAN against r²SCAN+rVV10": {"on_each_member's_sign": {"agree": 3, "disagree": 0}, "on_each_pair's_order": {"agree": 3, "disagree": 0}, "mean_difference": 7.13, "mean_absolute_difference_as_percent_of_the_mean_size": 18.2, "mean_absolute_difference_in_changes_between_members_as_percent_of_their_mean_size": 70.9}, "PBEsol against r²SCAN+rVV10": {"on_each_member's_sign": {"agree": 3, "disagree": 0}, "on_each_pair's_order": {"agree": 3, "disagree": 0}, "mean_difference": 1.77, "mean_absolute_difference_as_percent_of_the_mean_size": 4.1, "mean_absolute_difference_in_changes_between_members_as_percent_of_their_mean_size": 12.6}, "LDA against r²SCAN+rVV10": {"on_each_member's_sign": {"agree": 3, "disagree": 0}, "on_each_pair's_order": {"agree": 2, "disagree": 1}, "mean_difference": -3.53, "mean_absolute_difference_as_percent_of_the_mean_size": 18.8, "mean_absolute_difference_in_changes_between_members_as_percent_of_their_mean_size": 81.2}, "HSE06 against r²SCAN+rVV10": {"on_each_member's_sign": {"agree": 3, "disagree": 0}, "on_each_pair's_order": {"agree": 3, "disagree": 0}, "mean_difference": 0.167, "mean_absolute_difference_as_percent_of_the_mean_size": 5.2, "mean_absolute_difference_in_changes_between_members_as_percent_of_their_mean_size": 22.6}}}, {"quantity": "the monoclinic phase's mean static permittivity", "methods_and_checks": ["DFT, for one domain at 0 K, from structures that the learned potential PET-MAD proposed. Each functional has its own relaxations. Against measurements, the static permittivity of stress-free cells in r²SCAN+rVV10 had errors of −31 to +145% (8 values) in HfO2 and its alloys and −11 to +27% (6 values) in ZrO2 and its alloys."], "members": [{"member": "n = 0 (Hf16Zr16O64)", "r²SCAN+rVV10": 18.5, "r²SCAN": 18.8, "PBEsol": 19.4, "LDA": 18.5, "HSE06": 18.1}, {"member": "n = 1 (Zr15Hf14Y2TiO63)", "r²SCAN+rVV10": 18.6, "r²SCAN": 19.0, "PBEsol": 19.5, "LDA": 18.5, "HSE06": 18.3}, {"member": "n = 2 (Hf13Zr13Y4Ti2O62)", "r²SCAN+rVV10": 19.3, "r²SCAN": 20.1, "PBEsol": 20.1, "LDA": 18.8, "HSE06": 19.9}], "agreement": {"margin": 0.2, "all methods": {"on_each_member's_sign": {"agree": 3, "disagree": 0}, "on_each_pair's_order": {"agree": 2, "disagree": 0, "too_close_to_tell": 1}}, "r²SCAN against r²SCAN+rVV10": {"on_each_member's_sign": {"agree": 3, "disagree": 0}, "on_each_pair's_order": {"agree": 2, "disagree": 0, "too_close_to_tell": 1}, "mean_difference": 0.5, "mean_absolute_difference_as_percent_of_the_mean_size": 2.7, "mean_absolute_difference_in_changes_between_members_as_percent_of_their_mean_size": 62.5}, "PBEsol against r²SCAN+rVV10": {"on_each_member's_sign": {"agree": 3, "disagree": 0}, "on_each_pair's_order": {"agree": 2, "disagree": 0, "too_close_to_tell": 1}, "mean_difference": 0.867, "mean_absolute_difference_as_percent_of_the_mean_size": 4.6, "mean_absolute_difference_in_changes_between_members_as_percent_of_their_mean_size": 12.5}, "LDA against r²SCAN+rVV10": {"on_each_member's_sign": {"agree": 3, "disagree": 0}, "on_each_pair's_order": {"agree": 2, "disagree": 0, "too_close_to_tell": 1}, "mean_difference": -0.2, "mean_absolute_difference_as_percent_of_the_mean_size": 1.1, "mean_absolute_difference_in_changes_between_members_as_percent_of_their_mean_size": 62.5}, "HSE06 against r²SCAN+rVV10": {"on_each_member's_sign": {"agree": 3, "disagree": 0}, "on_each_pair's_order": {"agree": 2, "disagree": 0, "too_close_to_tell": 1}, "mean_difference": -0.0333, "mean_absolute_difference_as_percent_of_the_mean_size": 2.3, "mean_absolute_difference_in_changes_between_members_as_percent_of_their_mean_size": 125.0}}}]}